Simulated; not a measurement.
{"formula": "Sr2In", "space_group": "P-62m", "property": "magnetic moments under pressure", "method": {"name": "r²SCAN, from cells of slightly less and more volume with the shape and atoms relaxed, at 0 K", "program": "dft", "known_error": "In our tests of r²SCAN on three strongly magnetic metals, the net moment's fall with pressure was within 12% of the measured one in two of them, but three times too small in YFe₂, and in 29 crystals whose d ln m/d ln V was 1 or more, another meta-GGA found no magnetic order in half, and typically differed by a factor of two in the rest."}, "caution": "The crystal's structure or ground state is in some doubt; see the notes after the results.", "structure": {"cell": {"a": 9.184, "c": 5.015}, "sites": [["Sr", "3f", 0.4074, 0, 0], ["Sr", "3g", 0.7446, 0, 0.5], ["In", "1a", 0, 0, 0], ["In", "2d", "1/3", "2/3", 0.5]], "relaxed_in": "r²SCAN", "starting_structure": "a guess, made by putting other elements into another crystal's structure, and relaxing or resizing it with learned potentials"}, "values": {"log_moment_slope_with_log_volume": 0.3, "hydrostatic_bulk_modulus_GPa": 22.6}, "ground_state": {"method": "r²SCAN", "program": "dft", "energy_above_hull_meV_per_atom": 28, "magnetic_order": "ferromagnetic"}, "notes_on_the_results": {"notes": ["With 2% less and more volume (steps of 0.02 in ln V), and the shape and atoms relaxed, in the same magnetic order, the pressure changes by +0.47 and −0.43 GPa, which is a bulk modulus of 22.6 GPa. Each 1% of volume changes a by 0.36% and c by 0.29%.", "The integral of the spin density's size, which is 0.29 μB per atom, changes by −0.52% when squeezed and by +0.70% when stretched, so d ln m/d ln V is 0.30. The net moment changes by +0.005 and −0.004 μB per formula unit.", "The remaining notes are on the crystal's structure and ground state.", "Another structure of this formula, one built by analogy with a form of Eu₂In, in space group Pnma, lies 20 meV per atom below the crystal.", "DFT often gives a metal weak moments that the real one lacks, so this one's may not be real."]}, "run_times": {"this_property": ["r²SCAN relaxation in a fixed cell, 7 runs (9 atoms, 360 k-points, spin-polarised): from 38 s to 49 s (both of those: 2 steps) on 16 vCPUs (AMD EPYC), summing to 4.9 min."]}}